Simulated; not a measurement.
{"formula": "Al2Ge2O7", "space_group": "C2/c", "property": "vacancy", "of": {"defect": "O vacancy", "site": ["O", "4e", 0, 0.6657, 0.25], "charge": 0}, "method": {"name": "r²SCAN supercell, relaxed in a fixed cell", "program": "dft", "known_error": "In 25 pure metals the vacancy's energy was 0.3 eV from the measured one on average and up to 1.1 eV off, and O's in twelve oxides 0.8 eV and up to 1.9; no alloy or metallic compound was checked, and of magnetic compounds only two oxides, whose O vacancies were 0.3 and 0.9 eV too high."}, "notes": ["It is in a supercell of 110 atoms that repeats every 11.4 Å.", "In the compound the chemical potential of O is at most its element's, and wherever it is lower, the vacancy costs less by as much.", "Only the neutral defect was calculated, though in a crystal with a gap a charged one may cost less.", "An element's sites are numbered in the order in which the structure lists them.", "The remaining notes are on the crystal's structure and ground state.", "The gap in r²SCAN is typically 20 to 30% too narrow, by our tests."], "structure": {"cell": {"a": 7.159, "b": 7.742, "c": 9.716, "beta": 110.5}, "sites": [["Al", "8f", 0.1706, 0.0769, 0.4788], ["Ge", "8f", 0.2406, 0.2518, 0.7945], ["O", "4e", 0, 0.6657, 0.25], ["O", "8f", 0.1008, 0.0831, 0.1026], ["O", "8f", 0.2111, 0.2723, 0.3714], ["O", "8f", 0.2135, 0.4314, 0.1016]], "relaxed_in": "r²SCAN", "starting_structure": "a measured one from the Crystallography Open Database"}, "values": {"formation_energy_with_its_atom_put_in_its_element_eV": 3.55, "the_same_with_no_atom_moved_eV": 4.37, "element_as": "O₂ molecules", "change_of_net_moment_muB": 0.0}, "ground_state": {"method": "r²SCAN", "program": "dft", "energy_above_hull_meV_per_atom": 28, "magnetic_order": "none"}, "notes_on_the_results": {"notes": ["Of the sites that DFT relaxed, the cheapest is O1.", "Relaxing moves the nearest atoms: 2 Ge by 0.30 Å inwards on average. The only distance that shortens by 0.4 Å or more, to under 3.6 Å, is Ge–Ge, from 3.25 to 2.64 Å.", "The crystal's gap in r²SCAN is 4.43 eV, and the vacancy leaves no level deep in it, and no free electrons or holes. Its filled levels lie up to about 0.3 eV above the valence band, so any electrons that it frees lie there or lower.", "A learned potential (PET-OMat) gave DFT its first guesses, and found no other low minimum by pushing the atoms around this vacancy. From the undistorted crystal, DFT reached the same energy. Also relaxed: O4, 0.57 eV higher (its largest move is Ge's 0.36 Å and its highest filled level lies about 0.8 eV above the valence band). Further sites were relaxed only with that potential, which puts O2 and O3 higher, though it can misrank them."]}, "run_times": {"this_property": ["The learned potential PET-OMat, relaxations of a supercell with a vacancy (109 atoms, 4 defect positions): 82 s on 16 vCPUs (Intel Xeon).", "r²SCAN relaxation in a fixed cell, 5 runs (8 k-points): from 43 s (109 atoms, 6 steps) to 56 s (109 atoms, 7 steps) on 16 vCPUs (AMD EPYC), summing to 4.0 min.", "r²SCAN single point, 12 runs: from 8 s (22 atoms, 135 k-points) to 1.8 min (109 atoms, 8 k-points, spin-polarised) on 16 vCPUs, summing to 11 min.", "r²SCAN single point (22 atoms, 40 k-points): 11 s on 4 vCPUs (AMD EPYC).", "Together these used 4.4 vCPU-hours.", "Its runs, timed or not, include those on the perfect crystal, but not any shared ones behind its element's energy."]}}